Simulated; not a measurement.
{"formula": "NiV2Se4", "space_group": "C2/m", "property": "a calculation that gave no result", "of": {"calculation": "magnetocrystalline anisotropy", "settings": {"functional": "r2SCAN", "self-consistent": false}}, "method": {"name": "magnetocrystalline anisotropy, for the crystal as relaxed in r²SCAN", "program": "dft"}, "notes": ["The remaining notes are on the crystal's structure and ground state.", "r²SCAN can give a metal moments that are too large, or that the real one lacks, and can choose the wrong order."], "caution": "The crystal's structure or ground state is in some doubt; see the notes after the results.", "structure": {"cell": {"a": 13.004, "b": 3.636, "c": 6.202, "beta": 116.37}, "sites": [["Ni", "2a", 0, 0, 0], ["V", "4i", 0.2585, 0, 0.2992], ["Se", "4i", 0.112, 0, 0.4474], ["Se", "4i", 0.3647, 0, 0.0211]], "relaxed_in": "r²SCAN", "starting_structure": "a measured one from the Crystallography Open Database"}, "ground_state": {"method": "r²SCAN", "program": "dft", "energy_above_hull_meV_per_atom": 15, "magnetic_order": "antiferromagnetic"}, "notes_on_the_results": {"notes": ["The anisotropy is not settled, since the spins' response to spin–orbit coupling comes out unstable. An unstable response may be the method's fault, or the calculated collinear order may be no minimum.", "The remaining notes are on the crystal's structure and ground state.", "Its volume ends 8% larger than in the measured structure from which it began, which is beyond the usual error.", "Learned potentials relaxed some other structures of this formula and put them higher, and DFT didn't calculate them, so one may still be lower.", "In its magnetic order, a distortion shifts atoms by up to 0.02 Å, which is averaged out in the structure that is given.", "The ground state's bands, in r²SCAN, touch or overlap only slightly, and that functional can close a real gap."]}, "run_times": {"this_calculation": ["r²SCAN single point with force-theorem magnetic anisotropy, stopped by an error, 3 runs (14 atoms, 144 k-points, spin-polarised): 1.8 to 9.2 min each on 16 vCPUs, summing to 14 min."]}}